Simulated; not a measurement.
{"formula": "CdSe", "space_group": "P6_3mc", "property": "spontaneous polarisation and its reversal", "method": {"name": "r²SCAN+rVV10, by the Berry phase along a path from a relaxed non-polar structure, at 0 K", "program": "The DFT code, with our own scripts for that structure, the path, the branch and the barrier", "known_error": "In our tests on 22 ferroelectric phases, the polarisation at 0 K was typically 28% from the one measured at finite temperature and usually too high, by half or more in all five with barriers under 5 meV per atom. At worst it was 6.6 times the measured one in SrBi₂Ta₂O₉ and 3.5 times in Sn₂P₂S₆, or 1.9 and 2.3 times other published values, which we took up only after seeing those misses. No measurement tests the barrier or the field."}, "notes": ["The polarisation is the change from the reference, a non-polar structure halfway to the reversed crystal, on the one branch that the Berry phase follows over 6 points of a path from there to the crystal, which are interpolated and not relaxed. It is the charge that this route carries, and one that moves other atoms, or turns whole molecules, can give another size or the opposite sign.", "The reference was relaxed with its symmetry held, and is given with its own axes, origin and order of sites.", "The shifts of the crystal's sites run from the reference to the crystal, and are measured from the mean of the Se atoms.", "The reference is the top of the path. Another route could be easier.", "The ideal field comes from the path's steepest slope of the energy against the polarisation, with the whole crystal turning over at once. Real crystals switch at far lower fields, by moving the walls between domains, if they don't break down first."], "caution": "The crystal's structure or ground state is in some doubt; see the notes after the results.", "values": {"spontaneous_polarisation_μC_per_cm2": 48.9, "switching_barrier_upper_bound_meV_per_atom": 87.4, "polar_well_depth_upper_bound_meV_per_atom": 87.4, "ideal_switching_field_upper_bound_MV_per_cm": 25.0, "its_components_along_the_axes_μC_per_cm2": {"c": 48.9}, "quanta_between_branches_μC_per_cm2": {"c": 99.2}, "shifts_along_the_polarisation_Å": {"Cd": 0.87, "Se": 0.0}, "reference_band_gap_eV": 0.68, "reference_energy_above_the_crystal_meV_per_atom": 87.4, "reference_structure": {"space_group": "P6_3/mmc", "cell": {"a": 4.583, "c": 5.951}, "sites": [["Cd", "2c", "1/3", "2/3", 0.25], ["Se", "2d", "1/3", "2/3", 0.75]]}}, "structure": {"cell": {"a": 4.317, "c": 7.041}, "sites": [["Cd", "2b", "1/3", "2/3", 0], ["Se", "2b", "1/3", "2/3", 0.3759]], "relaxed_in": "r²SCAN+rVV10", "starting_structure": "a measured one from the Crystallography Open Database"}, "ground_state": {"method": "r²SCAN+rVV10", "program": "dft", "energy_above_hull_meV_per_atom": 0, "magnetic_order": "none"}, "notes_on_the_results": {"notes": ["The path has a gap at every point that was calculated.", "The remaining notes are on the crystal's structure and ground state.", "At its size, the gap in r²SCAN+rVV10 is typically 20 to 40% too narrow, by our tests, and can be under half the real one."]}, "run_times": {"this_property": ["r²SCAN+rVV10 relaxation, 2 runs (4 atoms): 14 s (245 k-points, 5 steps) and 48 s (108 k-points, 10 steps) on 4 vCPUs (AMD EPYC).", "r²SCAN+rVV10 single point (4 atoms, 448 k-points): 5 s on 4 vCPUs (AMD EPYC).", "r²SCAN+rVV10 single point with band energies, 3 runs (4 atoms, 294 k-points): from 4 s (bands at 27 k-points) to 17 s (bands at 110 k-points) on 4 vCPUs, summing to 26 s.", "r²SCAN+rVV10 single point with Berry-phase polarisation, 6 runs (4 atoms, 700 k-points): 14 to 19 s each on 4 vCPUs (AMD EPYC), summing to 1.7 min.", "Together these used 13 vCPU-minutes."]}}